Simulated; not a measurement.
{"material": "amorphous Zr₆₂Al₁₆Ta₁₄Y₈ oxide", "family": "amorphous high-κ oxides", "design": {"base": "Zr", "second": "Ta", "second_percent": 14, "third": "Y", "third_percent": 8, "fourth": "Al", "fourth_percent": 16, "nitrogen": 0}, "nominal_atomic_percent": {"Al": 5.42, "O": 66.1, "Ta": 4.75, "Y": 2.71, "Zr": 21.02}, "method": "One cell of this glass, which learned potentials quenched from the melt and DFT then relaxed. One cell's values scatter about the glass's. Springs kept the hot anions from pairing. So fast a quench leaves more disorder than a real glass has, and the composition may really crystallise or unmix. VASP then calculated the cells in r²SCAN+rVV10 at one k-point, without spin. A cell counts as relaxed if no force is over 0.15 eV/Å. A learned potential proposes how the ions follow a strain or a field, and directions in which it slides are pinned. That can leave one cell's modulus a fifth too high. The moduli are Voigt's averages, an upper bound. Neighbours are counted within 1.32 times the cation's usual distance to its three nearest anions, and their means are over the cations. The mean bond length averages each kind of bond's median. The formation energy is from the elements' crystals and molecules, whose runs had their own cutoff and k-meshes, with no correction. The electrons' responses are plain r²SCAN's. The spectrum is of independent electrons on a finer mesh, with the empty bands raised by HSE06's shift. Tauc's line is fitted where α is 30,000 to 200,000 per cm, and no gap is given where it ends well below the cells' lowest transitions. The index is at 633 nm, from ε∞ in a finite field, with that spectrum's dispersion.", "check_against_measurements": {"summary": "Against measurements on dense films and bulk glasses of oxides and oxynitrides, this method's mean error, and its root-mean-square error in a change, were: density 1% low and 5% (45 cases); Young's modulus 18% low and 21% (29 cases); index 1% high and 3% (34 cases); dielectric constant κ 3% low and 37% (76 cases); Tauc gap 13% low and 23% (31 cases, and 1 with no value). Over amorphous materials of all sorts, they were 1% high and 2% for 50 bond lengths, and 1% high and 13% for 53 coordination numbers. No formation energy or thermal conductivity was compared.", "properties": {"density": {"bar": "met", "least_change_taken_as_resolved": "12%"}, "Young's modulus": {"bar": "missed, with an error in a change of 21% (23% among films), against a bar of 11% and 64% for predicting no change", "least_change_taken_as_resolved": "26%"}, "refractive index": {"bar": "missed, with an error in a change of 4.1% among films, against a bar of 3.5% and 19% for predicting no change", "least_change_taken_as_resolved": "7%"}, "dielectric constant κ": {"bar": "missed, with an error in a change of 37% (45% among films), against a bar of 15% and 90% for predicting no change", "least_change_taken_as_resolved": "57%"}, "Tauc gap": {"bar": "missed, with an error in a change of 23%, against a bar of 9% and 39% for predicting no change", "least_change_taken_as_resolved": "26%"}, "mean bond length": {"bar": "missed, with an error in a change of 2.7% among films, against a bar of 2% and 22% for predicting no change", "least_change_taken_as_resolved": "4%"}, "mean coordination number": {"bar": "missed, with an error in a change of 13% (15% among films), against a bar of 10% and 69% for predicting no change", "least_change_taken_as_resolved": "17%"}}}, "known_limit": "In the comparison with measurements, five of nine films with much La or Zr had a calculated κ of 1.6 to 1.8 times the measured one, though two of LaLuO₃ had a third too little. So a rise in κ that comes from adding either may not be real.", "atoms_in_the_cell": {"Al": 6, "O": 68, "Ta": 5, "Y": 3, "Zr": 21}, "density_g_per_cm3": 5.594, "youngs_modulus_gpa": 145.886, "mean_coordination": 6.171, "mean_bond_length_angstrom": 2.085, "formation_energy_ev_per_atom": -3.51, "static_dielectric_constant": 19.787, "refractive_index": 2.089, "tauc_gap_ev": 5.093, "bulk_modulus_gpa": 124.814, "shear_modulus_gpa": 55.887, "electronic_dielectric_constant": 4.22, "hse06_gap_between_levels_at_gamma_ev": 5.067, "failures": [], "structure_from_the_learned_potential": {"cubic_cell_side_angstrom": 10.894, "positions_angstrom": {"Al": [[9.162, 5.429, 5.763], [1.174, 6.377, 5.637], [4.11, 10.372, 7.645], [7.027, 3.326, 8.807], [7.456, 4.482, 0.783], [7.106, 0.831, 7.44]], "O": [[8.861, 8.976, 3.169], [0.58, 4.724, 0.707], [10.265, 6.715, 5.343], [10.632, 0.013, 1.948], [2.523, 6.898, 0.971], [4.879, 4.375, 2.95], [5.793, 0.458, 3.328], [2.679, 7.107, 8.956], [2.756, 1.973, 10.47], [6.129, 9.901, 10.432], [9.894, 3.812, 6.248], [3.226, 9.858, 6.204], [8.357, 4.509, 4.476], [5.284, 3.679, 8.219], [3.105, 6.435, 5.816], [8.575, 8.933, 0.322], [1.248, 5.535, 7.356], [1.138, 8.034, 6.75], [4.054, 6.638, 3.324], [5.482, 9.037, 7.495], [7.887, 8.598, 6.077], [5.262, 6.566, 8.02], [5.335, 0.749, 7.289], [7.991, 6.004, 6.971], [6.583, 2.747, 4.584], [9.812, 7.883, 8.255], [0.127, 10.606, 7.942], [7.074, 1.55, 9.399], [4.962, 1.691, 1.205], [3.189, 3.836, 6.431], [9.293, 1.929, 3.512], [0.734, 8.192, 10.115], [8.559, 4.201, 8.993], [1.638, 9.872, 4.098], [8.902, 3.369, 0.593], [5.532, 5.211, 5.355], [1.407, 7.121, 3.947], [9.714, 0.273, 10.348], [2.966, 4.283, 9.202], [7.278, 7.822, 9.174], [7.986, 0.499, 5.853], [7.994, 10.421, 8.302], [3.861, 9.513, 9.29], [7.007, 3.496, 2.288], [2.023, 1.737, 2.473], [6.436, 8.92, 2.214], [10.578, 5.779, 9.319], [8.294, 6.019, 0.159], [1.28, 4.657, 4.972], [7.629, 0.643, 1.142], [3.535, 9.726, 1.603], [9.863, 6.757, 2.413], [2.249, 4.743, 2.626], [7.275, 6.806, 4.09], [0.276, 2.225, 0.312], [0.71, 8.577, 1.94], [6.537, 5.91, 1.842], [3.781, 4.221, 0.675], [7.349, 2.599, 7.13], [1.036, 1.622, 5.754], [10.4, 9.814, 5.442], [4.722, 7.48, 10.86], [4.03, 2.572, 4.229], [5.458, 8.527, 4.932], [6.322, 3.949, 10.434], [1.54, 10.415, 0.029], [2.588, 0.616, 8.0], [0.432, 2.767, 8.588]], "Ta": [[0.831, 7.149, 8.408], [5.478, 8.162, 9.183], [6.651, 5.067, 3.764], [7.796, 10.858, 10.236], [5.445, 2.374, 2.938]], "Y": [[3.339, 8.337, 4.577], [7.153, 9.788, 4.306], [5.091, 2.674, 6.247]], "Zr": [[1.013, 3.4, 6.56], [3.342, 4.804, 4.408], [10.496, 9.442, 0.437], [8.588, 6.295, 8.998], [1.755, 10.731, 2.271], [8.535, 2.484, 5.256], [9.363, 9.48, 7.132], [4.39, 3.125, 10.043], [10.613, 8.429, 3.938], [0.939, 6.269, 2.038], [2.727, 8.577, 10.703], [10.33, 3.86, 10.078], [4.339, 6.002, 1.507], [6.354, 7.299, 6.207], [5.445, 10.452, 1.472], [7.998, 7.525, 1.838], [3.547, 5.422, 7.772], [9.404, 1.639, 1.59], [1.197, 0.999, 9.409], [1.356, 10.632, 6.259], [1.975, 3.208, 1.156]]}}, "structure_relaxed_by_dft": {"cubic_cell_side_angstrom": 10.879, "positions_angstrom": {"Al": [[9.156, 5.417, 5.763], [1.177, 6.376, 5.62], [4.093, 10.371, 7.638], [7.026, 3.323, 8.81], [7.444, 4.485, 0.774], [7.104, 0.85, 7.506]], "O": [[8.853, 8.979, 3.156], [0.584, 4.726, 0.699], [10.248, 6.707, 5.328], [10.61, 0.013, 1.955], [2.513, 6.861, 0.95], [4.888, 4.356, 2.937], [5.752, 0.428, 3.324], [2.673, 7.135, 8.916], [2.739, 1.951, 10.441], [6.103, 9.892, 10.426], [9.898, 3.821, 6.256], [3.249, 9.874, 6.162], [8.336, 4.48, 4.499], [5.283, 3.681, 8.212], [3.11, 6.425, 5.808], [8.546, 8.954, 0.311], [1.242, 5.551, 7.331], [1.146, 8.054, 6.692], [4.056, 6.615, 3.313], [5.451, 9.019, 7.469], [7.869, 8.565, 6.056], [5.253, 6.554, 8.031], [5.332, 0.757, 7.311], [7.969, 5.996, 6.95], [6.607, 2.664, 4.57], [9.791, 7.901, 8.218], [0.094, 10.589, 7.934], [7.107, 1.541, 9.367], [4.958, 1.673, 1.21], [3.185, 3.814, 6.435], [9.288, 1.909, 3.524], [0.721, 8.184, 10.091], [8.544, 4.222, 8.982], [1.63, 9.855, 4.1], [8.902, 3.394, 0.603], [5.535, 5.186, 5.346], [1.412, 7.11, 3.938], [9.732, 0.262, 10.333], [2.944, 4.29, 9.197], [7.262, 7.84, 9.151], [8.023, 0.468, 5.933], [7.952, 10.372, 8.324], [3.853, 9.521, 9.291], [7.02, 3.488, 2.292], [2.023, 1.739, 2.482], [6.435, 8.904, 2.205], [10.564, 5.793, 9.279], [8.278, 6.03, 0.151], [1.285, 4.654, 4.961], [7.619, 0.67, 1.138], [3.516, 9.689, 1.617], [9.854, 6.762, 2.384], [2.255, 4.727, 2.616], [7.299, 6.791, 4.019], [0.266, 2.219, 0.305], [0.739, 8.569, 1.935], [6.528, 5.877, 1.817], [3.781, 4.189, 0.674], [7.352, 2.615, 7.121], [0.967, 1.616, 5.756], [10.369, 9.833, 5.411], [4.711, 7.458, 10.843], [4.034, 2.594, 4.239], [5.465, 8.48, 4.905], [6.313, 3.92, 10.43], [1.529, 10.393, 0.036], [2.555, 0.592, 7.979], [0.421, 2.769, 8.575]], "Ta": [[0.811, 7.172, 8.369], [5.452, 8.174, 9.178], [6.65, 5.048, 3.75], [7.815, 10.79, 10.246], [5.463, 2.365, 2.941]], "Y": [[3.345, 8.325, 4.556], [7.138, 9.78, 4.305], [5.113, 2.682, 6.243]], "Zr": [[1.036, 3.39, 6.568], [3.342, 4.772, 4.405], [10.483, 9.418, 0.45], [8.568, 6.323, 8.976], [1.746, 10.713, 2.276], [8.569, 2.461, 5.288], [9.32, 9.521, 7.089], [4.373, 3.104, 10.013], [10.602, 8.431, 3.935], [0.934, 6.257, 2.042], [2.708, 8.553, 10.695], [10.316, 3.881, 10.055], [4.327, 5.971, 1.498], [6.332, 7.287, 6.223], [5.412, 10.428, 1.464], [7.972, 7.504, 1.859], [3.534, 5.434, 7.765], [9.39, 1.656, 1.594], [1.15, 0.985, 9.403], [1.36, 10.608, 6.243], [1.972, 3.194, 1.152]]}}, "run_times": ["melt and quench on the learned potential PET-MAD-S 1.6 (with VASP's single points, to correct its pressure), 6 runs (97 to 103 atoms): 3,874 to 10,172 s each on 4 vCPUs (AMD EPYC, Intel Xeon).", "r²SCAN+rVV10 relaxation in VASP, 6 runs (97 to 103 atoms): 272 to 716 s each on 16 vCPUs (AMD EPYC).", "r²SCAN response to a field in VASP, 4 runs (97 to 103 atoms): 1,922 to 2,633 s each on 16 vCPUs (AMD EPYC).", "r²SCAN+rVV10 force constants in VASP, 4 runs (97 to 103 atoms): 482 to 730 s each on 16 vCPUs (AMD EPYC).", "r²SCAN+rVV10 elastic constants in VASP, 6 runs (97 to 103 atoms): 677 to 1,490 s each on 16 vCPUs (AMD EPYC, Intel Xeon).", "HSE06 levels in VASP, 4 runs (97 to 103 atoms): 185 to 313 s each on 16 vCPUs (AMD EPYC, Intel Xeon).", "r²SCAN optical spectrum in VASP, 4 runs (97 to 103 atoms): 565 to 1,665 s each on 16 vCPUs (AMD EPYC)."]}